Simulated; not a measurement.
{"formula": "LiRhO2", "space_group": "R-3m", "property": "infrared spectrum", "method": {"name": "r²SCAN, from the harmonic vibrations at Γ and the Born charges", "program": "dft", "known_error": "In our tests of r²SCAN on 200 measured infrared and Raman lines of 41 crystals, half of the frequencies were within 1.6% and nine in ten within 7%, soft ones worst, but no intensity was compared with a measurement."}, "notes": ["By symmetry, the optical modes are A1g + Eg, seen in Raman spectra alone; and 2A2u + 2Eu, seen in infrared spectra alone.", "Only a few kinds of bond are examined in naming a mode's motion, so it may also stretch others.", "The lines are at their harmonic, transverse frequencies. Stability away from Γ wasn't calculated. Intensities are areas, averaged over directions and for a mole of the formula as it's written. A relative one has the largest as 100, and is null where symmetry forbids the line. Brackets give the direction of the field that is absorbed. Only the main shares of the kinetic energy are given.", "The remaining notes are on the crystal's structure and ground state.", "In our tests on compounds of Rh, Ir, Pd, Pt or Au with oxygen or a halogen, the gap in r²SCAN was typically 30 to 50% narrower than HSE06's, which may itself be too wide."], "structure": {"cell": {"a": 3.04, "c": 14.09}, "sites": [["Li", "3a", 0, 0, 0], ["Rh", "3b", 0, 0, 0.5], ["O", "6c", 0, 0, 0.2434]], "relaxed_in": "r²SCAN", "starting_structure": "a calculated one from the Materials Project"}, "values": {"infrared_active_lines": 4, "strongest_line_cm-1": 486, "its_intensity_km_per_mol": 1558, "total_intensity_km_per_mol": 2726, "highest_polar_longitudinal_frequency_cm-1": 627, "lines": [{"frequency_cm-1": 153, "symmetry": "Eu (⊥ c)", "relative_intensity": 31, "raman_active": false, "kinetic_energy": "Li 95%", "motion": "stretches Li–O"}, {"frequency_cm-1": 328, "symmetry": "A2u (∥ c)", "relative_intensity": 40, "raman_active": false, "kinetic_energy": "Li 84%, O 15%", "motion": "stretches Li–O"}, {"frequency_cm-1": 473, "symmetry": "Eg", "relative_intensity": null, "raman_active": true, "kinetic_energy": "O 100%", "motion": "stretches Rh–O"}, {"frequency_cm-1": 475, "symmetry": "A2u (∥ c)", "relative_intensity": 4, "raman_active": false, "kinetic_energy": "O 62%, Rh 27%", "motion": "stretches Rh–O"}, {"frequency_cm-1": 486, "symmetry": "Eu (⊥ c)", "relative_intensity": 100, "raman_active": false, "kinetic_energy": "O 76%, Rh 24%", "motion": "stretches Rh–O"}, {"frequency_cm-1": 523, "symmetry": "A1g", "relative_intensity": null, "raman_active": true, "kinetic_energy": "O 100%"}]}, "ground_state": {"method": "r²SCAN", "program": "dft", "energy_above_hull_meV_per_atom": 0, "magnetic_order": "none"}, "notes_on_the_results": {"notes": ["The Born charges, as means over directions and each element's atoms, are 1.40 for Li, 2.73 for Rh and −2.07 for O. A line's dipole needn't follow from the mean Born charges, since their principal values run from 1.15 to 3.53 for Rh and from −2.38 to −1.44 for O."]}, "run_times": {"this_property": ["r²SCAN DFPT Γ-point phonons, permittivity and Born charges with their ground state (4 atoms, 392 k-points, further k-points of its own for the field's response): 12 s on 4 vCPUs (AMD EPYC).", "r²SCAN DFPT Γ-point phonons with their ground state (4 atoms, 1,728 k-points): 12 s on 16 vCPUs (AMD EPYC).", "Together these used 4.0 vCPU-minutes."]}}